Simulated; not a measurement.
{"formula": "Fe2Pd3Pt4", "space_group": "C2/m", "property": "orbital make-up of the electronic states", "method": {"name": "r²SCAN, with Löwdin's projections of the states", "program": "our DFT code", "known_error": "In our tests on 61 crystals, our DFT code and VASP agreed within 0.05 eV on a centre and 1 point on a share nine times in ten, but another choice of orbitals often changes a share by 10 to 60% of itself, and typically moves a centre by 0.1 eV, or by 0.3 for an early metal's d and 0.7 for a metal's p."}, "notes": ["Our DFT code projects the states on free atoms' orbitals, made orthogonal by Löwdin's method, and our own script averages over energy, so counts and shares are approximate.", "A shell's centre is the mean energy of the middle 80% of its filled states, over all its element's atoms, and its marks are the means around their 10% and 90% points. Its count includes its share of the bonds, so a formally empty shell has one too.", "Energies are from the Fermi level, and states are counted down to −12 eV. A shell may have gaps between its marks, so its centre is a mean and needn't be a level. Weight in a distant band can pull a mark far out, and the centre too.", "Densities of states are of both spins, and are converged to about 5%, except beside narrow peaks and in dips. Those at the Fermi level are averaged over about 0.1 eV, so beside a steep edge they take in its tail.", "The rest of the states lies in shells that aren't named, such as most elements' outer s, or in no orbital, as between the atoms. Most metals' empty p shells aren't projected on, so their neighbours' counts and shares take in part of that weight.", "These states are calculated without spin–orbit coupling, which would split Pt 5d.", "The remaining notes are on the crystal's structure and ground state.", "r²SCAN puts the magnetic metals Cr, Fe and Co too low in energy beside many of their compounds, so one that has been made can seem unstable, most of all where that element is among its competing phases.", "r²SCAN can give a metal moments that are too large, or that the real one lacks, and can choose the wrong order."], "values": {"filled_shells": {"Fe 3d": {"electrons_per_atom": 6.4, "centre_eV": -3.89, "lower_mark_eV": -5.7, "upper_mark_eV": -1.2}, "Pd 4d": {"electrons_per_atom": 9.3, "centre_eV": -3.02, "lower_mark_eV": -5.5, "upper_mark_eV": -0.8}, "Pt 5d": {"electrons_per_atom": 9.0, "centre_eV": -3.37, "lower_mark_eV": -5.8, "upper_mark_eV": -0.9}}, "states_at_the_fermi_level_per_eV_per_atom": 0.71, "mean_states_per_eV_per_atom_in_ranges_from_the_fermi_level": {"−1.5 to 0 eV": 1.14, "−0.3 to 0 eV": 0.74, "0 to 0.3 eV": 0.73, "0 to 1.5 eV": 0.82}, "shares_at_the_fermi_level_percent": {"Pt 5d": 35, "Pd 4d": 27, "Fe 3d": 22, "the rest": 16}, "states_at_the_fermi_level_per_eV_per_atom_of_its_element": {"Fe 3d": 0.71, "Pd 4d": 0.58, "Pt 5d": 0.56}}, "structure": {"cell": {"a": 8.628, "b": 3.905, "c": 8.206, "beta": 107.91}, "sites": [["Fe", "4i", 0.3326, 0, 0.7801], ["Pd", "2a", 0, 0, 0], ["Pd", "4i", 0.332, 0, 0.4482], ["Pt", "4i", 0.0031, 0, 0.6704], ["Pt", "4i", 0.3333, 0, 0.1105]], "relaxed_in": "r²SCAN", "starting_structure": "a calculated one from the Alexandria database"}, "ground_state": {"method": "r²SCAN", "program": "our DFT code", "energy_above_hull_meV_per_atom": 16, "magnetic_order": "ferromagnetic"}, "notes_on_the_results": {"notes": ["Within 1.5 eV of the Fermi level the density of states, per eV and atom and averaged over about 0.1 eV, is highest (1.48) at the lower end of that range. Within 1.5 eV of the Fermi level it is lowest (0.51) at the upper end of that range."]}, "run_times": {"this_property": ["Our DFT code, r²SCAN single point with density of states (9 atoms, 500 k-points, 3,249-point k-mesh for the density of states, spin-polarised): 1.8 min on 16 vCPUs (AMD EPYC)."]}}